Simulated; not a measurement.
{"formula": "HfIr4Zn2Ga", "space_group": "P4/mmm", "property": "orbital make-up of the electronic states", "method": {"name": "r²SCAN, with Löwdin's projections of the states", "program": "our DFT code", "known_error": "In our tests on 61 crystals, our DFT code and VASP agreed within 0.05 eV on a centre and 1 point on a share nine times in ten, but another choice of orbitals often changes a share by 10 to 60% of itself, and typically moves a centre by 0.1 eV, or by 0.3 for an early metal's d and 0.7 for a metal's p."}, "notes": ["Our DFT code projects the states on free atoms' orbitals, made orthogonal by Löwdin's method, and our own script averages over energy, so counts and shares are approximate.", "A shell's centre is the mean energy of the middle 80% of its filled states, over all its element's atoms, and its marks are the means around their 10% and 90% points. Its count includes its share of the bonds, so a formally empty shell has one too.", "In our tests against measurement (in arXiv:1505.05245 and arXiv:2007.11150), r²SCAN put the d states of Zn and Cd 1.6 to 3.2 eV too high.", "Energies are from the Fermi level, and states are counted down to −12 eV, or −17 for Hf 5d, Zn 3d, Ga 4s and Ga 4p. A shell may have gaps between its marks, so its centre is a mean and needn't be a level. Weight in a distant band can pull a mark far out, and the centre too.", "Densities of states are of both spins, and are converged to about 5%, except beside narrow peaks and in dips. Those at the Fermi level are averaged over about 0.1 eV, so beside a steep edge they take in its tail.", "The rest of the states lies in shells that aren't named, such as most elements' outer s, or in no orbital, as between the atoms. Most metals' empty p shells aren't projected on, so their neighbours' counts and shares take in part of that weight.", "These states are calculated without spin–orbit coupling, which would split Hf 5d and Ir 5d."], "values": {"filled_shells": {"Hf 5d": {"electrons_per_atom": 3.1, "centre_eV": -3.61, "lower_mark_eV": -6.6, "upper_mark_eV": -1.3}, "Ir 5d": {"electrons_per_atom": 8.2, "centre_eV": -2.96, "lower_mark_eV": -5.6, "upper_mark_eV": -1.2}, "Zn 3d": {"electrons_per_atom": 10.0, "centre_eV": -7.28, "lower_mark_eV": -7.6, "upper_mark_eV": -6.1}, "Ga 4s": {"electrons_per_atom": 1.2, "centre_eV": -8.03, "lower_mark_eV": -10.1, "upper_mark_eV": -4.1}, "Ga 4p": {"electrons_per_atom": 2.6, "centre_eV": -4.63, "lower_mark_eV": -7.9, "upper_mark_eV": -1.4}}, "states_at_the_fermi_level_per_eV_per_atom": 0.17, "mean_states_per_eV_per_atom_in_ranges_from_the_fermi_level": {"−1.5 to 0 eV": 0.61, "−0.3 to 0 eV": 0.19, "0 to 0.3 eV": 0.16, "0 to 1.5 eV": 0.32}, "shares_at_the_fermi_level_percent": {"Ir 5d": 63, "Hf 5d": 12, "Ga 4p": 5, "Zn 3d": 1, "Ga 4s": 1, "the rest": 19}, "states_at_the_fermi_level_per_eV_per_atom_of_its_element": {"Hf 5d": 0.16, "Ir 5d": 0.21, "Zn 3d": 0.007, "Ga 4s": 0.008, "Ga 4p": 0.063}}, "structure": {"cell": {"a": 4.318, "c": 6.218}, "sites": [["Hf", "1a", 0, 0, 0], ["Ir", "4i", 0, 0.5, 0.2633], ["Zn", "1b", 0, 0, 0.5], ["Zn", "1c", 0.5, 0.5, 0], ["Ga", "1d", 0.5, 0.5, 0.5]], "relaxed_in": "r²SCAN", "starting_structure": "a calculated one from the Open Quantum Materials Database"}, "ground_state": {"method": "r²SCAN", "program": "our DFT code", "energy_above_hull_meV_per_atom": 1, "magnetic_order": "none"}, "notes_on_the_results": {"notes": ["Within 1.5 eV of the Fermi level the density of states, per eV and atom and averaged over about 0.1 eV, is highest (1.25) at −1.40 eV. Within 1.5 eV of the Fermi level it is lowest (0.15) at +0.30 eV."]}, "run_times": {"this_property": ["Our DFT code, r²SCAN single point with density of states (8 atoms, 384 k-points, 2,475-point k-mesh for the density of states): 38 s on 4 vCPUs (AMD EPYC)."]}}